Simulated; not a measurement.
{"property": "formation energy and charge levels of a defect in a 2D semiconductor or insulator", "host": "monolayer ZrSe₂ (1T)", "formula": "ZrSe2", "defect": "Pt on a site of Se", "symbol": "Pt_Se", "series": ["Atoms on a site of Se, in monolayer ZrSe₂, with what is put in changing", "Monolayers with Pt on the site of an anion, with the host changing"], "method": "Plane-wave PAW DFT in our DFT code, on a free-standing monolayer that repeats only in its plane, with no symmetry and no vibrations. r²SCAN+rVV10 made 63 rough relaxations in a cell of 36 sites at one k-point, from different sites, remade bonds, random moves and net spins, and from the lowest neutral shapes among 120 relaxations in a learned potential. The search had no starts from the learned potential PET-MAD. In 3,051 other cases its starts gave a neutral form over 0.1 eV (4% of a typical gap) below the other first starts' in 1.0%, and such a form of another defect in 2.4%. That test covered only neutral states. r²SCAN+rVV10 relaxed the lowest few at each charge in the main cell of 108 sites at Γ, and HSE06, which has no dispersion here, relaxed the lowest few of those, and each charge's shape at the next. r²SCAN+rVV10 also tried HSE06's lowest. rev-vdW-DF2 relaxed only r²SCAN+rVV10's lowest, or failing that HSE06's. Each of these three functionals has its own lattice, which is held. Forces were brought under 0.025 eV/Å. The charges from −2 to +2 were tried. The screened hybrid is a single point on HSE06's structure. It is r²SCAN with a share of exact exchange that follows the sheet's calculated screening, from 7% at short range to 100% at long range. Spin–orbit coupling is only in the values that name it, which are single points with any moment along the normal. Each listed charge's lowest state in the main cell was tested by our DFT code's search for lower electronic states. A charged cell is corrected to a lone defect by our own form of the dielectric-slab correction (after Komsa and others, Phys. Rev. X 4, 031044), with r²SCAN+rVV10's static polarisabilities and the far atoms' potentials.", "lab_check_and_known_error": "This kind missed its lab check for levels, sites and ionisation energies, and passed it for the type of doping. The levels were measured by tunnelling in Mo and W dichalcogenides on substrates, while these sheets are free, and are themselves uncertain by 0.1 to 0.35 eV. With spin–orbit shifts added, HSE06's one-electron levels missed 21 measured depths by 0.30 eV on average (14% of the gap, against a mark of 10%), mostly by being shallower, and ordered 87% of clearly different pairs rightly. Its charge transition levels missed 12 by 0.29 eV (15%), the screened hybrid's by 0.27 (14%), and both ordered only 55% rightly. HSE06 had the measured type of doping in 24 of 26 cases, and the site, shape or spin in 10 of 14, some of them measured on thicker crystals, and two hosts' ionisation energies missed by 3% on average. Before doubtful measurements were set aside those were 25 of 29, 10 of 15 and, for three hosts, 6%. No formation energy was checked against a measurement. In r²SCAN+rVV10, and mostly in Mo and W dichalcogenides, a cell about twice as large moved formation energies and levels by 0.02 eV on average (under 1% of the mean energy or gap), though a shallow carrier's can move by 0.2. In that functional VASP repeated 49 formation energies to 0.02 eV on average (0.7% of their mean size), and 99 levels to under 0.01 eV (0.3% of the gap). In 59 cases from across this kind, a search with three times the starts found an HSE06 state that was over 0.1 eV lower (4% of a typical gap) at 10 of 195 charges, by up to 0.85 eV, though at none in a Mo or W dichalcogenide.", "definitions": "A defect counts as named while its guests stay near their sites and no other atom leaves its own by most of a bond. Other defects of the same atoms, such as swaps, weren't searched in full. Charge transition levels are thermodynamic, between the lowest shapes and spins found at each charge, and include the weakly screened energy of charging a sheet in vacuum. Of the band gaps, only the screened hybrid's and G₀W₀'s have that energy too, so a level just beyond another method's edge (a negative depth) can be inside a free sheet's gap. The screened hybrid's depths can be a few tenths of an eV too large, as its gap is mostly wider than G₀W₀'s and lacks spin–orbit coupling. A substrate or a dielectric would narrow the gap, and make donors and acceptors shallower. A carrier spreads over the cell if its mean weight on the outer half of the atoms is over 60% of that on all. A charge that is only such a carrier isn't counted, and a method that doesn't hold a charge has no value for its levels. A defect that is positive at mid-gap acts as a donor, and one that is negative as an acceptor, while a neutral one may still be a deep trap. There two charges are given where a level lies within 0.1 eV, and a neutral defect's spread carrier counts as given up. The screening length is 2π times the in-plane polarisability. One-electron levels are Kohn–Sham eigenvalues above that method's valence band, aligned by the far atoms with no charge correction. They're among the ten bands on either side of the last filled one, less those that spread over the cell. Without spin or spin–orbit coupling each holds two electrons. HSE06's solid reservoirs have r²SCAN+rVV10's cells, which are scaled to its own minimum unless they hold layers, chains or molecules. In a limit that is rich in one of the host's elements, the monolayer sets the other's, and no further compound is considered. A method in which the monolayer is unstable against its elements has no such limits. Heights count from the bent sheet, and nearest atoms are in Å from the defect's middle, with z along the normal. Moments are Hirshfeld's. A small v is a vacancy.", "notes": ["HSE06 suits metals poorly, so its formation energies that rest on metallic Pt are less sure, though the levels don't rest on that. In HSE06, r²SCAN+rVV10 and rev-vdW-DF2 that metal has a cohesion of about 4.9, 6.1 and 5.9 eV an atom.", "In HSE06 the level to the charge +1 lies well inside the valence band, and isn't listed.", "At the charge -1, r²SCAN+rVV10 didn't hold a further electron at the defect.", "At the charge -2, r²SCAN+rVV10 didn't hold a further electron at the defect."], "host_values": {"lattice_constants_Å": {"HSE06": [3.792], "r²SCAN+rVV10": [3.793], "rev-vdW-DF2": [3.777]}, "bonds_in_HSE06_Å": {"Zr–Se": [2.69]}, "band_gap_eV": {"HSE06": 1.21, "screened hybrid": 1.82, "r²SCAN+rVV10": 0.84, "rev-vdW-DF2": 0.46, "r²SCAN+rVV10 with spin–orbit coupling": 0.69, "G₀W₀ from r²SCAN, on HSE06's structure": 1.74}, "valence_band_from_the_vacuum_eV": {"HSE06": -6.18, "screened hybrid": -6.5, "r²SCAN+rVV10": -5.99, "rev-vdW-DF2": -5.76, "r²SCAN+rVV10 with spin–orbit coupling": -5.83}, "static_screening_length_in_r²SCAN+rVV10_Å": 169.1, "carriers_trapped_by_the_perfect_sheet": {"about": "In the same cells and methods, the sheet with no defect was searched for a pair of holes or of electrons that traps itself, from joined atoms and broken bonds, and in HSE06 for a single carrier, from a few distortions. A positive depth means that they are lower trapped than in the band, and a negative one that the state is metastable. No barrier to trapping was calculated, and none of this was checked against a measurement.", "states": [{"carriers": "two holes", "structure_in_HSE06": "Of the host's atoms, these have drawn together: Se–Se from 3.79 to 2.39 Å. Of the host's atoms, these have drawn apart: Se–Zr from 2.69 to 3.69 Å (×2). The sheet bends by 0.3 Å across the cell.", "transition": "(+2/0)", "above_the_valence_band_eV": {"HSE06": -0.48, "screened hybrid": -0.25, "r²SCAN+rVV10": -0.73}}]}, "formation_energy_eV_per_formula_unit": {"HSE06": -4.71, "r²SCAN+rVV10": -4.49, "rev-vdW-DF2": -3.9}}, "formation_energy_when_neutral_eV": {"caution": "Some of these results are doubtful; see the notes after them.", "from fcc Pt and solid Se (P3_121)": {"HSE06": 1.88, "r²SCAN+rVV10": 2.16, "rev-vdW-DF2": 1.74}, "on the two limits": "They are lower bounds, since a guest's own compounds with the host's elements may form first, which can raise them by several eV.", "Zr-rich, with Pt from fcc Pt": {"HSE06": -0.47, "r²SCAN+rVV10": -0.08, "rev-vdW-DF2": -0.2}, "Se-rich, with Pt from fcc Pt": {"HSE06": 1.88, "r²SCAN+rVV10": 2.16, "rev-vdW-DF2": 1.74}, "notes_on_the_results": {"caution": ["The defect overlaps its images, so this value depends on the cell's size. In r²SCAN+rVV10 it moves by +0.14 eV from Γ to the zone's boundary."]}}, "charge_with_the_Fermi_level_at_mid_gap": {"HSE06": "0", "screened hybrid": "0", "r²SCAN+rVV10": "0", "rev-vdW-DF2": "0"}, "charges_stable_within_the_gap": {"HSE06": [0], "screened hybrid": [0]}, "charge_transition_levels": [{"transition": "(+2/0)", "caution": "Some of these results are doubtful; see the notes after them.", "from_the_vacuum_eV": {"HSE06": -6.63, "screened hybrid": -6.72, "r²SCAN+rVV10": -6.69, "r²SCAN+rVV10 with spin–orbit coupling": -6.68}, "above_the_valence_band_eV": {"HSE06": -0.45, "screened hybrid": -0.22, "r²SCAN+rVV10": -0.71, "r²SCAN+rVV10 with spin–orbit coupling": -0.85}, "below_the_conduction_band_eV": {"HSE06": 1.66, "screened hybrid": 2.04, "r²SCAN+rVV10": 1.55, "r²SCAN+rVV10 with spin–orbit coupling": 1.54}, "notes_on_the_results": {"caution": ["In HSE06 and the screened hybrid the perfect sheet's own level for trapped holes is deeper than this one or within 0.2 eV of it, so in this step the defect holds them little better, if at all. At the charge +2 the carrier is lower when spread over the cell in r²SCAN+rVV10, where a higher state that holds it is counted. At the charge +2 the same atoms were 0.8 eV lower as another defect, in r²SCAN+rVV10's rough search, which isn't counted."]}}], "agreement_of_the_methods": "HSE06, r²SCAN+rVV10 and rev-vdW-DF2 agree on the sign of the formation energy from the elements, and span 0.42 eV, or 19% of the largest. HSE06, screened hybrid, r²SCAN+rVV10 and rev-vdW-DF2 agree on its charge at mid-gap. From the vacuum, the 3 functionals' (+2/0) levels span 0.09 eV, or 7% of HSE06's gap.", "states": [{"charge": 2, "method": "HSE06", "net_spin_μB": 0, "structure": "One Pt lies 0.18 Å inwards and 0.11 Å sideways from a site of Se, with 3 Zr at 2.63 (×2) and 2.66 Å. Of the host's atoms, these have drawn together: Se–Se from 3.79 to 2.39 Å. Of the host's atoms, these have drawn apart: Se–Zr from 2.69 to 3.63 Å (×2). The sheet bends by 0.4 Å across the cell.", "Bader_charges_e": ["Pt -0.96"], "one_electron_levels_in_the_gap_eV": {"HSE06": [], "r²SCAN+rVV10 with spin–orbit coupling": []}, "charge_correction_eV": 1.66, "nearest_atoms": ["Pt 0.00 0.00 1.05", "Zr 0.13 -2.20 -0.38", "Zr 1.98 1.00 -0.38", "Zr -1.72 1.00 -0.70", "Se -3.38 0.58 1.43", "Se -2.19 2.65 1.43", "Se -1.81 -3.18 1.26", "Se 1.85 3.16 1.27", "Se 3.77 -0.05 1.32", "Se 1.93 -3.24 1.31", "Se -1.87 -1.26 -2.01", "Se 0.17 2.25 -2.00", "Se 2.06 -1.19 -1.93"], "next_states_found": [{"higher_by_eV": {"HSE06": 0.17}, "net_spin_μB": 0, "structure": "One Pt lies 0.06 Å inwards and 0.47 Å sideways from a site of Se, with 3 Zr at 2.49 and 2.71 (×2) Å. Of the host's atoms, these have drawn together: Se–Se from 3.82 to 2.47 Å and Zr–Zr from 3.79 to 3.42 Å. The sheet bends by 0.3 Å across the cell."}]}, {"charge": 0, "method": "HSE06", "net_spin_μB": 0, "structure": "One Pt lies 0.09 Å inwards from a site of Se, with 3 Zr at 2.65 Å. The sheet bends by 0.2 Å across the cell.", "Bader_charges_e": ["Pt -0.97"], "one_electron_levels_in_the_gap_eV": {"HSE06": [], "r²SCAN+rVV10 with spin–orbit coupling": []}, "nearest_atoms": ["Pt 0.00 0.00 1.32", "Zr 0.00 -2.14 -0.23", "Zr 1.86 1.07 -0.24", "Zr -1.87 1.07 -0.23", "Se 1.85 3.21 1.43", "Se 3.70 0.00 1.43", "Se -1.86 3.21 1.43", "Se 1.85 -3.21 1.43", "Se -3.71 0.00 1.43", "Se -1.85 -3.21 1.43", "Se 0.00 2.24 -1.78", "Se -1.94 -1.12 -1.78", "Se 1.94 -1.12 -1.78"], "next_states_found": [{"higher_by_eV": {"HSE06": 2.75}, "net_spin_μB": 2, "structure": "One Pt lies 0.19 Å inwards and 0.10 Å sideways from a site of Se, with 3 Zr at 2.64 Å. Of the host's atoms, these have drawn together: Se–Se from 3.79 to 2.39 Å. Of the host's atoms, these have drawn apart: Se–Zr from 2.69 to 3.63 Å (×2). The sheet bends by 0.4 Å across the cell."}]}], "run_times": ["r²SCAN+rVV10 single point in our DFT code (36 atoms): 15 s on 4 vCPUs (AMD EPYC).", "r²SCAN+rVV10 rough relaxations of the search, up to eight in turn, in our DFT code, 15 runs (36 atoms): 95 to 647 s each on 4 vCPUs (AMD EPYC 9755).", "relaxations with a learned potential, and not DFT (36 atoms): 5 s on one shared H100.", "r²SCAN+rVV10 single point in our DFT code, 4 runs (108 atoms): 99 to 157 s each on 16 vCPUs (AMD EPYC, AMD EPYC 9755).", "r²SCAN+rVV10 relaxation in our DFT code, 8 runs (108 atoms): 176 to 752 s each on 16 vCPUs (AMD EPYC 9755, Intel Xeon 6975P-C).", "HSE06 single point in our DFT code (108 atoms): 16 s on one H200.", "HSE06 relaxation in our DFT code, 5 runs (108 atoms): 15 to 25 s each on one H100.", "HSE06 search for a lower electronic state in our DFT code, 2 runs (108 atoms): 52 to 55 s each on one H100.", "r²SCAN+rVV10 search for a lower electronic state in our DFT code, in which at least one calculation stopped for want of memory, 2 runs (108 atoms): 589 to 641 s each on 16 vCPUs (AMD EPYC 9755).", "r²SCAN+rVV10 search for a lower electronic state in our DFT code, 2 runs (108 atoms): 19 to 24 s each on one H100.", "screened hybrid single point in our DFT code (108 atoms): 40 s on one H200.", "screened hybrid single point with a search for a lower electronic state in our DFT code, 2 runs (108 atoms): 75 to 76 s each on one H100.", "rev-vdW-DF2 single point in our DFT code (108 atoms): 57 s on 16 vCPUs (AMD EPYC).", "rev-vdW-DF2 relaxation with a search for a lower electronic state in our DFT code, 2 runs (108 atoms): 138 to 228 s each on 16 vCPUs (AMD EPYC 9755, Intel Xeon 6975P-C).", "r²SCAN+rVV10 spin–orbit single point in our DFT code (108 atoms): 14 s on one H200.", "r²SCAN+rVV10 spin–orbit single point with a search for a lower electronic state in our DFT code, 2 runs (108 atoms): 30 to 32 s each on one H100."]}